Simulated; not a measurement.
{"formula": "SiO2", "space_group": "Fm-3m", "property": "Bader charges", "method": {"name": "r²SCAN, with Bader's analysis of the density", "program": "our DFT code", "known_error": "In our tests on over 100 crystals, our DFT code's and VASP's mean charges of an element differed by 0.01 e in the median, and by about 0.3 e at most, in perchlorates, where our DFT code's match a calculation with all the electrons."}, "notes": ["A Bader charge is not an oxidation state: in a salt it's usually smaller, and in an alloy it also counts how the atoms share the space.", "Our own script averages the atoms' charges, and gives any maximum of the density on a bond between two like atoms of a non-metal or metalloid to those atoms.", "The remaining notes are on the crystal's structure and ground state.", "The gap in r²SCAN is typically 20 to 30% too narrow, by our tests."], "caution": "The crystal's structure or ground state is in some doubt; see the notes after the results.", "structure": {"cell": {"a": 13.583}, "sites": [["Si", "8c", 0.25, 0.25, 0.25], ["Si", "32f", 0.1142, 0.1142, 0.1142], ["O", "32f", 0.1819, 0.1819, 0.1819], ["O", "48h", 0, 0.1375, 0.1375]], "relaxed_in": "r²SCAN", "starting_structure": "a calculated one from the Alexandria database"}, "values": {"mean_charges_e": {"Si": 3.37, "O": -1.69}, "mean_basin_volumes_Å3": {"Si": 2.7, "O": 18.4}}, "ground_state": {"method": "r²SCAN", "program": "our DFT code", "energy_above_hull_meV_per_atom": 25, "magnetic_order": "none"}, "notes_on_the_results": {"notes": ["The basins leave out 37% of the cell, where the density is under 0.001 electrons per bohr³.", "The remaining notes are on the crystal's structure and ground state.", "The crystal lies 25 meV per atom above another structure of this formula, a measured one (COD 9005017) in space group P3_221."]}, "run_times": {"this_property": ["Our DFT code, r²SCAN single point with Bader charges (30 atoms, 4×4×4 k-mesh): 55 s on 4 vCPUs (Intel Xeon)."]}}